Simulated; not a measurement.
{"formula": "CuScW2O8", "space_group": "P-1", "property": "refractive index and optical absorption", "method": {"name": "r²SCAN by independent particles, moved to HSE06's gap, without excitons, local fields, phonons or spin–orbit coupling", "program": "dft", "known_error": "In our tests on 54 crystals with direct gaps over 1.2 eV, it missed the refractive index measured below the gap by 3% on average, while Abbe numbers were about a quarter too high, and absorption near the edge was often only half the measured."}, "notes": ["If p, d or f levels of W form a band edge, spin–orbit coupling mixes them, which can brighten a weak or forbidden transition, though not one that parity forbids, and can shrink the spread between polarisations.", "The onsets share the error of HSE06's gap. In our tests on 25 oxides of early transition metals to which it gave 2 to 4 eV, HSE06 missed the measured gap, mostly an edge of absorption, by 0.4 eV on average, and was usually too wide.", "Coordinates of k are in the reciprocal axes of the conventional cell.", "The remaining notes are on the crystal's structure and ground state.", "r²SCAN binds monovalent Cu in oxides too weakly against divalent Cu and the metal, by about 0.1 eV for each Cu atom in our test against measurement. So it makes Cu₂O unstable against CuO and Cu, though the real one is stable.", "r²SCAN puts Cu's and Ag's filled d levels too high, so such a compound's gap is typically 0.8 to 1.5 eV too narrow, and can close."], "structure": {"cell": {"a": 4.983, "b": 5.815, "c": 5.874, "alpha": 69.3, "beta": 65.46, "gamma": 89.54}, "sites": [["Cu", "1a", 0, 0, 0], ["Sc", "1e", 0.5, 0.5, 0], ["W", "2i", 0.2581, 0.8197, 0.4863], ["O", "2i", 0.1678, 0.1767, 0.2967], ["O", "2i", 0.2521, 0.6954, 0.251], ["O", "2i", 0.2784, 0.5617, 0.7531], ["O", "2i", 0.343, 0.0324, 0.7026]], "relaxed_in": "r²SCAN", "starting_structure": "a calculated one from the Alexandria database"}, "values": {"refractive_index_at_long_wavelengths": 2.37, "electronic_permittivity": 5.6, "refractive_index_at_589_nm": 2.62, "refractive_index_at_589_nm_by_polarisation": {"at 8° from b": 2.27, "at 34° from c": 2.63, "at 54° from a": 2.9}, "birefringence_at_long_wavelengths": 0.383, "birefringence_at_589_nm": 0.627, "abbe_number": null, "onset_of_direct_absorption_at_1_per_μm_eV": 2.31, "onset_above_band_gap_eV": 0.2, "onset_of_direct_absorption_at_10_per_μm_eV": 2.64, "direct_absorption_at_589_nm_per_μm": 0, "efficiency_of_an_ideal_solar_cell_0.5_μm_thick_by_direct_absorption_percent": 14.5}, "ground_state": {"method": "r²SCAN", "program": "dft", "energy_above_hull_meV_per_atom": 28, "magnetic_order": "none"}, "notes_on_the_results": {"notes": ["Every transition is moved up by 1.01 eV, which makes the least direct gap 2.28 eV, as in HSE06. The band gap in HSE06 is 2.10 eV, and without phonons nothing is absorbed between the two.", "The transition across r²SCAN's least direct gap, at the zone-boundary point k = (0, 0.5, 0.5), is weak: its Kane energy 2|p|²/m is 0.06 eV, as a mean over polarisations. No transition at that point up to 3.0 eV higher has a mean Kane energy of 1 eV.", "Some polarisation reaches 1 per μm at 2.28 eV, and at 2.49 eV all of them do, a spread of 0.20 eV. The first polarisation lies at 55° from c and the last at 23° from b, 85° apart.", "Up to 9 eV, the mean ε₂, smoothed, has peaks of 4.8 at 3.5 eV and 7.1 at 6.4 eV.", "The mean index rises by 0.3732 from 656 to 486 nm, for an Abbe number of 4.3, which doesn't count, since the crystal absorbs at or near those wavelengths.", "Sunlight (AM1.5G) offers 12.4 mA/cm² above the band gap of 2.10 eV, of which a film 500 nm thick on a mirror, with no reflection at its front, absorbs 8.8 by direct transitions. With only the radiative loss of a perfect absorber with that gap, a film's efficiency would be 14.5%.", "The remaining notes are on the crystal's structure and ground state.", "Another structure of this formula, one from the Materials Project in space group C2/c, lies 26 meV per atom below the crystal."]}, "run_times": {"this_property": ["HSE06 single point with band energies (12 atoms, 120 k-points, bands at 7 k-points): 30 s on 16 vCPUs (AMD EPYC).", "r²SCAN single point with independent-particle optics, 2 runs (12 atoms, 120 k-points): 20 s (1 k-point for the optics, 31 empty bands) and 15 min (48 empty bands) on 4 vCPUs (AMD EPYC).", "Together these used 69 vCPU-minutes."]}}